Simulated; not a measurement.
{"formula": "SrBiO(BO3)", "space_group": "P2_1/c", "property": "band gap under pressure", "method": {"name": "r²SCAN, from cells of slightly less and more volume with the shape and atoms relaxed, at 0 K", "program": "dft", "known_error": "In our tests of r²SCAN on nine mostly stiff crystals without moments, the gap's dE/d ln V was on average 1.0 eV from the measured one and its dE/dP 7 meV per GPa, though a soft crystal's error per GPa can be many times that."}, "notes": ["The slopes leave out spin–orbit coupling, which can change them.", "The remaining notes are on the crystal's structure and ground state.", "With spin–orbit coupling a gap in r²SCAN is usually too narrow, so it needn't be nearer the real one than the gap without."], "structure": {"cell": {"a": 7.743, "b": 6.599, "c": 11.046, "beta": 134.41}, "sites": [["Sr", "4e", 0.0371, 0.0314, 0.3213], ["Bi", "4e", 0.3077, 0.0168, 0.145], ["B", "4e", 0.4856, 0.2487, 0.4684], ["O", "4e", 0.0184, 0.6431, 0.5949], ["O", "4e", 0.2814, 0.2366, 0.7942], ["O", "4e", 0.2882, 0.7066, 0.4682], ["O", "4e", 0.4568, 0.1866, 0.5716]], "relaxed_in": "r²SCAN", "starting_structure": "a guess, made by putting other elements into another crystal's structure, and relaxing or resizing it with learned potentials"}, "values": {"gap_slope_with_pressure_meV_per_GPa": 38.3, "gap_slope_with_log_volume_eV": -3.24, "least_direct_gap_slope_with_log_volume_eV": -3.14, "hydrostatic_bulk_modulus_GPa": 84.6}, "ground_state": {"method": "r²SCAN", "program": "dft", "energy_above_hull_meV_per_atom": 0, "band_gap_eV": 3.96, "band_gap_with_spin_orbit_eV": 3.55, "magnetic_order": "none"}, "notes_on_the_results": {"notes": ["With 2% less and more volume (steps of 0.02 in ln V), and the shape and atoms relaxed, the pressure changes by +1.78 and −1.61 GPa, which is a bulk modulus of 84.6 GPa. Each 1% of volume changes a by 0.39%, b by 0.34% and c by 0.34%, and the angles too.", "The r²SCAN gap changes by +64 meV when squeezed and by −66 meV when stretched, so dE/d ln V is −3.24 eV and dE/dP is 38.3 meV per GPa.", "The least direct gap changes by +61 meV when squeezed and by −65 meV when stretched, so its dE/d ln V is −3.14 eV and its dE/dP is 37.1 meV per GPa.", "The remaining notes are on the crystal's structure and ground state.", "Without spin–orbit coupling, a wide gap in r²SCAN of an oxide of Bi is typically within about 10% of the measured edge of absorption."]}, "run_times": {"this_property": ["r²SCAN relaxation in a fixed cell, 9 runs (28 atoms, 96 k-points): from 15 s (1 step) to 49 s (7 steps) on 16 vCPUs (AMD EPYC), summing to 5.2 min.", "r²SCAN single point with band energies, 3 runs (28 atoms, bands at 36 k-points): from 10 s to 13 s (both of those: 24 k-points) on 16 vCPUs (AMD EPYC), summing to 36 s.", "Together these used 93 vCPU-minutes."]}}